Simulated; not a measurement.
{"formula": "Cs2NaNbF6", "space_group": "Fm-3m", "property": "electric field gradients and quadrupole couplings", "method": {"name": "r²SCAN", "program": "dft", "known_error": "In our tests on 74 crystals, none a known magnet or with a U, 83 quadrupole couplings lay typically 10% from the measured ones, but small ones can be far off, and in four salts with nearly degenerate d orbitals Fe's Mössbauer splittings were mostly 1.6 to 3 times too large."}, "notes": ["The gradients are for atoms at rest. Vzz is the tensor's principal value of largest size. A coupling is the size of eQVzz/h, for the isotope's tabulated quadrupole moment Q (Stone, IAEA, INDC(NDS)-0833, 2021).", "The remaining notes are on the crystal's structure and ground state.", "r²SCAN can choose the wrong magnetic order, or give one to a crystal that really has none."], "caution": "The crystal's structure or ground state is in some doubt; see the notes after the results.", "values": {"sites": {"Cs": {"Vzz_1e21_V_per_m2": 1.77, "asymmetry": 0.0, "isotope": "133Cs", "quadrupole_coupling_size_MHz": 0.147, "highest_NQR_line_MHz": 0.031}, "Na": {"Vzz_1e21_V_per_m2": -0.24, "asymmetry": 0.0, "isotope": "23Na", "quadrupole_coupling_size_MHz": 0.598, "highest_NQR_line_MHz": 0.299}, "Nb": {"Vzz_1e21_V_per_m2": -12.0, "asymmetry": 0.0, "isotope": "93Nb", "quadrupole_coupling_size_MHz": 92.7, "highest_NQR_line_MHz": 15.4}, "F": {"Vzz_1e21_V_per_m2": 6.14, "asymmetry": 0.0, "Vzz_axis": "along ⟨100⟩"}}}, "structure": {"cell": {"a": 8.883}, "sites": [["Cs", "8c", 0.25, 0.25, 0.25], ["Na", "4a", 0, 0, 0], ["Nb", "4b", 0.5, 0.5, 0.5], ["F", "24e", 0.2637, 0, 0]], "relaxed_in": "r²SCAN", "starting_structure": "a calculated one from the Alexandria database"}, "ground_state": {"method": "r²SCAN", "program": "dft", "energy_above_hull_meV_per_atom": 17, "magnetic_order": "antiferromagnetic", "kind_of_order_is_decided_in_this_method": false}, "notes_on_the_results": {"notes": ["Among the atoms of F, Vzz lies along 3 different directions.", "By Löwdin's projections, F's p orbital along the axis of Vzz holds 1.84 electrons, and the two across it 1.90 each on average. These counts move charge from anions to cations, so they compare only between sites with like neighbours, and to about 0.03 electron. In our tests an imbalance of under 0.2 electron followed the gradient poorly.", "The gradients are those of the magnetic state, whose order, uneven filling of the orbitals or slight distortion can give a site a gradient or an asymmetry that the structure's symmetry forbids. Where it makes a site's atoms differ, the largest is given. Vzz runs from +4.85 to +6.14 at F. An NQR line leaves out the hyperfine field of that order, which would split it.", "The remaining notes are on the crystal's structure and ground state.", "The magnetic order is undecided, since the lowest states are too close to rank with confidence.", "In its magnetic order, a distortion strains the crystal by up to 1.4% and shifts atoms by up to 0.03 Å, which is averaged out in the structure that is given.", "Without a U, the gap in r²SCAN of a compound with moments on an open d shell can be several times too narrow."]}, "run_times": {"this_property": ["r²SCAN single point with electric field gradients (20 atoms, 100 k-points, spin-polarised): 25 s on 16 vCPUs (AMD EPYC).", "r²SCAN single point (20 atoms, 100 k-points, spin-polarised): 20 s on 16 vCPUs (Intel Xeon).", "Together these used 12 vCPU-minutes."]}}